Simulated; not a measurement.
{"formula": "Rh6PdPt", "space_group": "C2/m", "property": "electric field gradients and quadrupole couplings", "method": {"name": "r²SCAN", "program": "our DFT code", "known_error": "These runs use's own PAW data, which differ from the ground state's."}, "notes": ["The gradients are for atoms at rest. Vzz is the tensor's principal value of largest size. A coupling is the size of eQVzz/h, for the isotope's tabulated quadrupole moment Q (Stone, IAEA, INDC(NDS)-0833, 2021). A site's number counts its element's sites in the structure's order.", "Spin–orbit coupling is left out, which can move the gradients at and beside Pt. In our tests it moved some heavy elements' by next to nothing, and Bi's in Bi₂Se₃ by over half.", "We haven't compared a gradient at Pt with measurement, so the known error doesn't cover it."], "caution": "Some of these results are doubtful; see the notes after them.", "structure": {"cell": {"a": 8.572, "b": 3.826, "c": 7.66, "beta": 116.55}, "sites": [["Rh", "4i", 0.2491, 0, 0.3742], ["Rh", "4i", 0.2504, 0, 0.8757], ["Rh", "4i", 0.499, 0, 0.2517], ["Pd", "2a", 0, 0, 0], ["Pt", "2c", 0, 0, 0.5]], "relaxed_in": "r²SCAN", "starting_structure": "a calculated one from the Alexandria database"}, "values": {"sites": {"Rh1": {"Vzz_1e21_V_per_m2": -0.31, "asymmetry": 0.78}, "Rh2": {"Vzz_1e21_V_per_m2": -0.31, "asymmetry": 0.28}, "Rh3": {"Vzz_1e21_V_per_m2": 0.51, "asymmetry": 0.06}, "Pd": {"Vzz_1e21_V_per_m2": 0.23, "asymmetry": 0.73, "isotope": "105Pd", "quadrupole_coupling_size_MHz": 3.75, "highest_NQR_line_MHz": 1.04}, "Pt": {"Vzz_1e21_V_per_m2": -2.3, "asymmetry": 0.36, "Vzz_axis": "at 87° to its shortest bond (to Rh)"}}}, "ground_state": {"method": "r²SCAN", "program": "our DFT code", "energy_above_hull_meV_per_atom": 39, "magnetic_order": "none"}, "notes_on_the_results": {"notes": ["By Löwdin's projections in our DFT code, Pt's d orbitals hold 8.81 electrons, and dxy + dx²−y² − (dxz + dyz)/2 − dz² is −0.04, with z along the axis of Vzz. These counts move charge from anions to cations, so they compare only between sites with like neighbours, and to about 0.03 electron. A positive imbalance makes Vzz more positive, but uneven p orbitals, which aren't counted, often outweigh it.", "The gradient at Pd and Pt is what is left of large parts that cancel. In our repeats of gradients over 0.3 × 10²¹ V/m² that passed our other checks, our DFT code's and VASP's sizes differed by over a quarter at 3 of 36 sites of Pd.", "At Rh1, Rh2, Rh3 and Pd, a coarser mesh of k-points may change the gradient by up to a quarter, or by 0.04 × 10²¹ V/m² where it is small."]}, "run_times": {"this_property": ["Our DFT code, r²SCAN single point with electric field gradients (8 atoms, 3,600 k-points): 34 s on 16 vCPUs (Intel Xeon).", "Our DFT code, r²SCAN single point with electric field gradients on a coarser k-mesh as a check (8 atoms, 1,944 k-points): 71 s on 4 vCPUs (Intel Xeon).", "Our DFT code, r²SCAN single point (8 atoms, 810 k-points): 18 s on 16 vCPUs (AMD EPYC).", "Together these used 19 vCPU-minutes."]}}